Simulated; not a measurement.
{"formula": "RbOsBr6", "space_group": "R-3m", "property": "magnetocrystalline anisotropy and orbital moments", "method": {"name": "r²SCAN with spin–orbit coupling, in the projected form, by second variation", "program": "dft", "known_error": "Our tests hardly cover such a crystal, and so don't give its error. r²SCAN has no unique form for spins that can tilt. On 60 random magnets with small cells, in the DFT code but with older PAW data and coarser k-meshes, the spin–orbit part in its multicollinear form, which we trust less, differed from the projected form's by a median of 21%, and had the other sign for 6. In the projected form, second variation came within 10% of self-consistent runs for 56 of the 58 of those that had both."}, "notes": ["In the calculated order, spins are opposed in all of the Os–Os pairs at 6.46 Å and in none at 8.20 Å. The real crystal's pattern can be another.", "With so heavy an element, second variation can be a third off a self-consistent result.", "With 4d and 5d ions we have set three insulators against measurements, whose sizes are uncertain by a factor of two or three. For SrRu₂O₆ and NaOsO₃ r²SCAN gave the measured easy axis, but a smaller size, by up to about five times, or fifteen with canting left out. For (NH₄)₂ReF₆, with rubidium standing in for its ammonium, it gave about twice the size that a powder's susceptibility suggests, and the other sign.", "The anisotropy is for 0 K, and includes the dipolar energy. We haven't tested the orbital moments against measurements.", "The remaining notes are on the crystal's structure and ground state.", "Without a U, the gap in r²SCAN+rVV10 of a compound with moments on an open d shell can be several times too narrow.", "The magnetic orders were compared without spin–orbit coupling, which is strong on Os, and can change which is lowest.", "r²SCAN+rVV10 can choose the wrong magnetic order, or give one to a crystal that really has none."], "values": {"anisotropy_constant_MJ_per_m3": 4.08, "anisotropy_energy_meV_per_magnetic_atom": 6.4, "easy_axis": "c", "direction_is_clear_of_the_known_error": null, "orbital_moments_μB": {"spins along c": {"Os": 0.064, "Br": 0.022}, "spins along a": {"Os": 0.05, "Br": 0.016}}}, "structure": {"cell": {"a": 9.986, "c": 8.742}, "sites": [["Rb", "3a", 0, 0, 0], ["Os", "3b", 0, 0, 0.5], ["Br", "18h", 0.1162, 0.8838, 0.6632]], "relaxed_in": "r²SCAN+rVV10", "starting_structure": "a calculated one, made by putting other elements into a structure from the Materials Project or the Crystallography Open Database and relaxing it with the learned potential PET-OMat"}, "ground_state": {"method": "r²SCAN+rVV10", "program": "dft", "energy_above_hull_meV_per_atom": 10, "magnetic_order": "antiferromagnetic"}, "notes_on_the_results": {"notes": ["These values may be far off, even in sign, since it is an insulator whose Os has a d orbital of the minority spin that is 53% full.", "Spin–orbit coupling is added to the collinear state by second variation. In r²SCAN the spin moments within atomic spheres are Os ±1.67, Br ±0.07 μB. Without spin–orbit coupling, and on a rough k-mesh, the gap is about 0.7 eV.", "The easy axis comes out as c. Spins at right angles to it, along a, cost 6.41 meV per magnetic atom more, so K = 4.08 MJ/m³.", "In meV per magnetic atom, the energy along a less that along c is made of +6.41 from spin–orbit coupling in second variation and +0.00 from the dipolar fields between the atoms (without a sample's shape). Half the change in each element's spin–orbit energy is Rb −0.07, Os +5.06, Br +1.45. That splits what two elements cause together equally between them, and would add up to the first part if second order were exact.", "Orbital moments are means over a site's atoms, projected on orthogonalised (Löwdin) atomic orbitals, in second variation, and positive where parallel to the atom's spin.", "The dipolar part is summed over the spin density of the run without spin–orbit coupling. It leaves out each atom's field on itself, taking an atom to be all the points that lie nearest to it.", "In its projected form, r²SCAN sees the spin density only along the direction that is being tested, so a tilt of the spins away from that direction has no exchange field.", "The finest k-mesh has 400 points, with a smearing of 0.05 eV. The directions are compared by their free energies at that smearing. The PAW data and the cutoff, of 594 eV, are the defaults of the DFT code."]}, "run_times": {"this_property": ["r²SCAN single point (16 atoms, 50 k-points, spin-polarised): 24 s on 4 vCPUs (Intel Xeon).", "NumPy and SciPy, dipolar sum over the spin density: 24 s on 4 vCPUs (Intel Xeon).", "r²SCAN single point with force-theorem magnetic anisotropy, continued from the converged state, 2 runs (16 atoms, 50 k-points, spin-polarised): 61 s and 2.6 min (400-point k-mesh for the non-self-consistent bands) on 4 vCPUs (Intel Xeon).", "Together these used 18 vCPU-minutes."]}}